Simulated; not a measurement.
{"formula": "ZnFeF4", "space_group": "Cmmm", "property": "altermagnetism and spin splitting", "method": {"name": "r²SCAN+U (U = 2.5 eV on Fe)", "program": "dft", "known_error": "Its classing of a given order agreed with a second analysis for all 137 antiferromagnets in our tests, so it is as sure as the calculated order and structure."}, "notes": ["These values belong to the calculated collinear order, which may well not be the real one, and another order would have others.", "The remaining notes are on the crystal's structure and ground state.", "In our tests on five chlorides and bromides, the gap in r²SCAN with a U was up to 1.5 eV too narrow. We have tested no fluoride, whose gap may be several eV too narrow.", "r²SCAN+U can choose the wrong magnetic order, or give one to a crystal that really has none."], "values": {"is_altermagnet": false, "largest_spin_moment_within_a_sphere_μB": 3.47}, "structure": {"cell": {"a": 6.653, "b": 6.655, "c": 3.219}, "sites": [["Zn", "2a", 0, 0, 0], ["Fe", "2c", 0.5, 0, 0.5], ["F", "4g", 0.2972, 0, 0], ["F", "4j", 0, 0.1962, 0.5]], "relaxed_in": "r²SCAN+U (U = 2.5 eV on Fe)", "starting_structure": "a calculated one from the Alexandria database"}, "ground_state": {"method": "r²SCAN+U", "program": "dft", "energy_above_hull_meV_per_atom": 7, "magnetic_order": "antiferromagnetic"}, "notes_on_the_results": {"notes": ["In the calculated order, spins are parallel out to 3.22 Å, and opposed in all of the Fe–Fe pairs at 4.71 Å and in all at 5.70 Å. The real crystal's pattern can be another.", "It isn't an altermagnet, since a translation takes one spin's atoms to the other's, which makes the two spins' bands the same at every k-point. None of the orders that were searched is one."]}}